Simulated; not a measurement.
{"formula": "Ca4Ti4GeSi3O20", "space_group": "P1", "property": "effective masses", "method": {"name": "r²SCAN without spin–orbit coupling or phonons, as the bare bands' conductivity masses, averaged over each edge's carriers at 300 K", "program": "The DFT code and BoltzTraP2 26.3.1", "known_error": "We have no test on bands as narrow as its holes', whose masses depend strongly on the functional, and whose real carriers often hop as small polarons, while in our tests the electrons' masses of 12 semiconductors were 8% off HSE06's."}, "notes": ["A carrier's mass is the harmonic mean over directions.", "The distance to the next band is the least at one k-point, among the states within 0.1 eV of the edge.", "Values are capped at 50 mₑ. A heavier mass is only rough, and the interpolation's noise can make it far too light.", "The calculated cell is nearly 2 copies of a smaller one. That folds the bands, so the next band can be the same one, brought from another wavevector.", "The remaining notes are on the crystal's structure and ground state.", "The crystal's structure is within 0.1 Å of space group P2.", "In a wide-gap oxide of Ti, V, Nb, Ta, Mo or W, the gap in r²SCAN is typically 0 to 15% below the measured edge of absorption, by our tests."], "structure": {"cell": {"a": 6.599, "b": 7.066, "c": 8.742, "alpha": 90.02, "beta": 89.99, "gamma": 113.81}, "sites": [["Ca", "1a", 0, 0, 0], ["Ca", "1a", -0.0002, 0.5005, 0.6539], ["Ca", "1a", 0.5004, 0.9967, 0.4959], ["Ca", "1a", 0.5003, 0.497, 0.1569], ["Ti", "1a", -0.0013, 0.2523, 0.3237], ["Ti", "1a", 0.0009, 0.7489, 0.3231], ["Ti", "1a", 0.4978, 0.7426, 0.8293], ["Ti", "1a", 0.5023, 0.246, 0.8262], ["Ge", "1a", 0.0004, 0.9999, 0.6447], ["Si", "1a", 0.0001, 0.4996, 0.0062], ["Si", "1a", 0.4997, 0.4988, 0.508], ["Si", "1a", 0.4998, 0.9988, 0.1447], ["O", "1a", -0.0003, 0.4995, 0.3937], ["O", "1a", -0.0003, 0.9994, 0.2588], ["O", "1a", 0.0999, 0.3663, 0.113], ["O", "1a", 0.1097, 0.8569, 0.5345], ["O", "1a", 0.1848, 0.6587, 0.8908], ["O", "1a", 0.1896, 0.1731, 0.7719], ["O", "1a", 0.3129, 0.3405, 0.3923], ["O", "1a", 0.3143, 0.8393, 0.2599], ["O", "1a", 0.3997, 0.1322, 0.0392], ["O", "1a", 0.4007, 0.6324, 0.6149], ["O", "1a", 0.4995, 0.4993, 0.8994], ["O", "1a", 0.4998, 0.9994, 0.7568], ["O", "1a", 0.5988, 0.365, 0.6143], ["O", "1a", 0.6004, 0.8656, 0.0396], ["O", "1a", 0.6849, 0.1588, 0.26], ["O", "1a", 0.6863, 0.6581, 0.3927], ["O", "1a", 0.8111, 0.8263, 0.7714], ["O", "1a", 0.815, 0.3409, 0.8907], ["O", "1a", 0.8907, 0.1426, 0.5347], ["O", "1a", 0.8998, 0.6325, 0.1131]], "relaxed_in": "r²SCAN", "starting_structure": "a calculated one from the Materials Project"}, "values": {"electron_mass_mₑ": 2.0, "electron_masses_by_direction_mₑ": {"at 4° from b": 0.8, "at 4° from the normal to the bc plane": 6.8, "at 2° from c": 8.8}, "electron_density_of_states_mass_mₑ": 2.7, "effective_density_of_conduction_states_at_300_K_per_cm3": 1.1e+20, "distance_to_the_next_conduction_band_eV": 0.06, "hole_mass_mₑ": 3.7, "hole_masses_by_direction_mₑ": {"at 16° from the normal to the bc plane": 1.5, "at 16° from b": 6.8, "along c": "over 50"}, "hole_density_of_states_mass_mₑ": 6.2, "effective_density_of_valence_states_at_300_K_per_cm3": 3.9e+20, "distance_to_the_next_valence_band_eV": 0.05}, "ground_state": {"method": "r²SCAN", "program": "dft", "energy_above_hull_meV_per_atom": 1, "magnetic_order": "none"}, "notes_on_the_results": {"notes": ["Holes: 1.54 mₑ at 16° from the normal to the bc plane, 6.79 at 16° from b and 50 along c, with a harmonic mean of 3.68. Their density-of-states mass, with all bands and valleys, is 6.18 mₑ. At the edge's own wavevector, the next band lies 0.12 eV lower. Among the states within 0.1 eV of the edge, that vertical distance falls to about 0.05 eV."]}, "run_times": {"this_property": ["r²SCAN single point with band energies, 5 runs (32 atoms, 24 k-points): from 46 s (bands at 85 k-points) to 91 s (bands at 320 k-points) on 16 vCPUs (AMD EPYC), summing to 5.5 min.", "BoltzTraP2, band interpolation and Boltzmann transport (32 atoms, 14 bands, 462 irreducible k-points): 12 s on 4 vCPUs (AMD EPYC).", "Together these used 89 vCPU-minutes."]}}